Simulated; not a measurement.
{"formula": "Li2SiO3", "space_group": "Cmc2_1", "property": "the gap in a hybrid whose share of exact exchange follows the crystal's screening", "method": {"name": "a dielectric-dependent hybrid, starting from the crystal as relaxed in r²SCAN", "program": "dft", "run_in": "DD-r²SCANH", "in_general": "DD-r²SCANH is r²SCAN with a share 1/ε∞ of exact exchange at every range. Elements beyond Ni bring spin–orbit coupling, except beside some lanthanides. Zero-point motion, narrowing wide gaps by up to 1 eV, is omitted. Allowing for both, over 39 solids (Riemelmoser et al., 2026, Nat. Commun. 17, 8323) its mean error was 0.1 eV for gaps under 4.5 eV and 0.4 above. HSE06 rivals it only below 2 eV. The DFT code gives the permittivity and the levels, and our own scripts find the band edges among them.", "caveats": ["This hybrid has no fitted number, but its authors chose r²SCAN as its base by agreement with measured band gaps, and this crystal may have been among those compared."]}, "notes": ["The DFT code calculated the crystal as relaxed in r²SCAN, with no atom moved, in the dielectric-dependent hybrid DD-r²SCANH, which here is r²SCAN with 39.0% exact exchange at every range."], "structure": {"cell": {"a": 9.354, "b": 5.364, "c": 4.665}, "sites": [["Li", "8b", 0.1741, 0.1562, 0], ["Si", "4a", 0, 0.3282, 0.4959], ["O", "4a", 0, 0.3844, 0.8503], ["O", "8b", 0.1452, 0.1902, 0.4127]], "relaxed_in": "r²SCAN", "starting_structure": "a measured one from the Crystallography Open Database"}, "values": {"band_gap_by_DD-r²SCANH_in_eV": 9.62, "excess_of_the_least_direct_gap_over_the_band_gap_by_DD-r²SCANH_in_eV": 0.35, "electronic_permittivity_by_r²SCAN": 2.56}, "notes_on_the_results": {"notes": ["That share is the inverse of the electronic permittivity, which by perturbation theory in r²SCAN is 2.56, the mean of the principal values 2.54, 2.54 and 2.61.", "Band gap in DD-r²SCANH, without spin–orbit coupling: 9.62 eV, indirect, from the zone-boundary point k = (0, 0, 0.5) to Γ. The least direct gap is 9.96 eV, at Γ. Here k is in the reciprocal axes of the conventional cell."]}, "run_times": {"this_calculation": ["r²SCAN DFPT permittivity and Born charges with their ground state (12 atoms, 96 k-points): 41 s on 16 vCPUs (Intel Xeon).", "r²SCAN-based global hybrid single point with band energies (12 atoms, 48 k-points, bands at 4 k-points): 15 s on 16 vCPUs (AMD EPYC).", "Together these used 15 vCPU-minutes."]}}